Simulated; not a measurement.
{"formula": "Bi4SnTe7", "space_group": "P-3m1", "property": "relaxed structure and formation energy", "method": {"name": "r²SCAN+rVV10", "program": "dft", "known_error": "On layered crystals in our tests, it missed measured formation enthalpies by 0.08 eV per atom and volumes by 1.9% on average. Its competing phases and elements may have used one too. Put on one zero, their energies agreed within 0.13 meV per atom in nine of ten, but about one magnetic run in fifty ended in another state."}, "notes": ["A learned potential took the relaxation's first steps, and DFT finished it. No distortion of lower symmetry was looked for, except any that an order of spins or orbitals brings, so the crystal may be unstable against one.", "The hull is built from a list of measured and predicted phases of these elements, in the same method. Most of those were relaxed by a learned potential and then loosely by DFT, which in a few left the potential's cell as it was.", "Without spin–orbit coupling, which lowers free atoms of Tl, Pb, Bi and Po, the cohesive energy is too high.", "A label such as Bi1 counts that element's sites, in the structure's order.", "The formation energy is relative to rhombohedral Bi, grey Sn and trigonal Te.", "Our list of phases has no other structure of this formula, so none was compared.", "Without spin–orbit coupling, the gap in r²SCAN+rVV10 of a compound of Pb, Bi or Po can be far wider than the real one, as it is in PbTe and Bi₂Te₃.", "With spin–orbit coupling a gap in r²SCAN+rVV10 is usually too narrow, so it needn't be nearer the real one than the gap without."], "caution": "Some of these results are doubtful; see the notes after them.", "values": {"formation_energy_eV_per_atom": -0.274, "energy_above_hull_meV_per_atom": 1, "cohesive_energy_eV_per_atom": 2.87, "band_gap_eV": 0.66, "gap_is_direct": true, "least_direct_gap_eV": 0.66, "density_g_per_cm3": 7.42, "volume_Å3_per_atom": 34.44, "magnetic_order": "none", "formation_energy_with_spin_orbit_eV_per_atom": -0.207, "band_gap_with_spin_orbit_eV": 0.0, "states_at_fermi_level_with_spin_orbit_per_eV_per_atom": null, "dimensions_of_bonding": 2, "is_polar": false, "nearest_neighbours_Å": {"Bi–Te": 3.06, "Sn–Te": 3.15}, "neighbours": {"Bi1 and Bi2": "6 Te at 3.06 to 3.27 Å [BiTe₆ octahedron, angles 85 to 92°]", "Sn": "6 Te at 3.15 Å [SnTe₆ octahedron]", "Te1": "6 Bi at 3.26 Å", "Te2 and Te3": "3 Bi at 3.06 Å", "Te4": "3 Sn at 3.15 Å and 3 Bi at 3.27 Å"}, "lowest_mixture_of_other_formulas": [{"formula": "Bi6SnTe10", "space_group": "R-3m", "share_of_atoms": 0.708, "formation_energy_eV_per_atom": -0.273, "structure_is_by_analogy": true}, {"formula": "Bi2SnTe4", "space_group": "R-3m", "share_of_atoms": 0.292, "formation_energy_eV_per_atom": -0.279, "structure_is_from": "the Materials Project"}], "energy_above_that_mixture_meV_per_atom": 1}, "measured": ["Measured: formation enthalpy -255.8 kJ/mol (298 K, EMF)."], "structure": {"cell": {"a": 4.407, "c": 24.574}, "sites": [["Bi", "2d", "1/3", "2/3", 0.159], ["Bi", "2d", "1/3", "2/3", 0.4172], ["Sn", "1a", 0, 0, 0], ["Te", "1b", 0, 0, 0.5], ["Te", "2c", 0, 0, 0.2281], ["Te", "2d", "1/3", "2/3", 0.6523], ["Te", "2d", "1/3", "2/3", 0.9246]], "relaxed_in": "r²SCAN+rVV10", "before_relaxation": {"source": "a calculated one from the Materials Project", "space_group": "P-3m1", "cell": {"a": 4.427, "c": 25.164}, "sites": [["Bi", "2d", "1/3", "2/3", 0.1563], ["Bi", "2d", "1/3", "2/3", 0.4188], ["Sn", "1a", 0, 0, 0], ["Te", "1b", 0, 0, 0.5], ["Te", "2c", 0, 0, 0.2237], ["Te", "2d", "1/3", "2/3", 0.6489], ["Te", "2d", "1/3", "2/3", 0.9257]]}}, "notes_on_the_results": {"notes": ["The values with spin–orbit coupling rest on a further run, with no atom moved. All the others leave it out. In our tests on four compounds of Pb, formation energies lay 0.12 eV per atom below measured enthalpies on average without the coupling, and 0.03 below with it. Its states at the Fermi level have no value with spin–orbit coupling, since the mesh of k-points doesn't resolve so few.", "With a gap as narrow as this crystal's, r²SCAN+rVV10 can put the wrong valley lowest, as it does in Ge.", "Through its 6 Te, Bi1 shares edges with 6 Bi and 3 Sn, and corners with 3 Sn. Through its 6 Te, Bi2 shares edges with 9 Bi, and corners with 3 Bi (Bi–Te–Bi 180°). Through its 6 Te, Sn shares edges with 6 Bi and 6 Sn, and corners with 6 Bi.", "The strongest bonds, judged by their lengths, form layers, and the shortest contact between those is Te–Te at 3.89 Å.", "No moments survive from a start with parallel spins.", "The band gap is direct, at A.", "With spin–orbit coupling any gap is at most 0.03 eV."]}, "run_times": {"relaxation_and_ground_state": ["r²SCAN+rVV10 single point (12 atoms, 25 k-points, spin-polarised): 3 s on one H100 GPU.", "r²SCAN+rVV10 single point (12 atoms, 36 k-points): 9 s on 4 vCPUs (Intel Xeon 6975P-C).", "r²SCAN+rVV10 relaxation, 2 runs (12 atoms): 3 s (144 k-points, 4 steps) and 4 s (98 k-points, 6 steps) on one H100 GPU.", "r²SCAN+rVV10 single point with band energies, 2 runs (12 atoms, 98 k-points): 3 s (bands at 3 k-points) and 3 s (bands at 39 k-points) on one H100 GPU.", "r²SCAN+rVV10+SOC single point with band energies (12 atoms, 36 k-points, bands at 8 k-points): 19 s on 16 vCPUs (Intel Xeon).", "r²SCAN+rVV10+SOC single point with band energies (12 atoms, 36 k-points, with a search for the band edges over many further k-points): 4 s on one H100 GPU.", "r²SCAN+rVV10+SOC single point with density of states (12 atoms, 98 k-points, 784-point k-mesh for the density of states): 4.5 min on 16 vCPUs (AMD EPYC).", "Together these used 78 vCPU-minutes and 20 s of an H100."]}}